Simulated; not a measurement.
{"formula": "Ag2Ga2Se3S", "space_group": "C2", "property": "second-order optical susceptibility", "method": {"name": "r²SCAN perturbation theory to third order, for the electrons at low frequency with the ions held", "program": "The DFT code, with our own scripts for the figures over directions", "known_error": "In our tests on CdTe, ZnGeP₂, GaAs and ZnO, whose gaps in r²SCAN are under 1.5 eV, the largest entries were 1.2, 1.2, 1.35 and 3.2 times those measured with infrared light (ZnO's by Zu et al., arXiv:2304.14532), and a smaller entry was far rougher."}, "notes": ["The response has local fields but no excitons, and keeps r²SCAN's own gap, which is about 1.1 eV on its k-mesh, though a mesh can miss the band edges.", "d is half of χ⁽²⁾, in Voigt's notation with x along a, y along b and z normal to both. Symmetry, and Kleinman's at low frequency, gives the entries that aren't listed, and all change sign in the inverted crystal.", "A powder's d is Kurtz and Perry's root mean square over orientations, which ignores phase matching. The largest d is a size, without its sign.", "The remaining notes are on the crystal's structure and ground state.", "r²SCAN puts Cu's and Ag's filled d levels too high, so such a compound's gap is typically 0.6 to 1.1 eV too narrow, and can close."], "structure": {"cell": {"a": 12.29, "b": 6.012, "c": 5.885, "beta": 118.44}, "sites": [["Ag", "4c", 0.1138, 0, 0.827], ["Ga", "4c", 0.1246, 0.4961, 0.3762], ["Se", "2a", 0, 0.7206, 0], ["Se", "4c", 0.2428, 0.2357, 0.2697], ["S", "2b", 0, 0.3004, 0.5]], "relaxed_in": "r²SCAN", "starting_structure": "a calculated one from the Materials Project"}, "values": {"powder_d_pm_per_V": 28.7, "largest_d_with_pump_and_harmonic_polarised_alike_pm_per_V": 43.1, "light_polarised_for_that_d": "at θ = 73° from z and φ = 142° from x", "d_pm_per_V": {"d16": -27.6, "d14": 22.7, "d23": 21.9, "d22": -5.53}, "refractive_indices_for_light_polarised": {"at θ = 87° from z and φ = 0° from x": 2.672, "at θ = 3° from z and φ = 180° from x": 2.715, "along b": 2.726}, "miller_ratio_pm_per_V": 0.114}, "ground_state": {"method": "r²SCAN", "program": "dft", "energy_above_hull_meV_per_atom": 2, "magnetic_order": "none"}, "notes_on_the_results": {"notes": ["Miller's ratio is the powder's d over the cube of the mean linear susceptibility. The run bounds its own numerical error at 1.33 pm/V in an entry of d."]}, "run_times": {"this_property": ["r²SCAN DFPT Raman tensors and χ⁽²⁾ with their ground state (8 atoms, 4×4×4 k-mesh, 8×8×8 k-mesh for the field's response in a reduced basis): 35 min on 16 vCPUs (AMD EPYC)."]}}